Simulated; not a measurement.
{"formula": "La2Hf2O7", "space_group": "Fd-3m", "property": "surface energy and band edges", "of": {"face": "(3 3 1)", "terminations": ["O, with O at 0.11 Å, 2 La (out of La3HfO4) at 0.42 Å and O at 0.73 Å beneath it as cut", "LaHfO4 (out of La3HfO4), with 2 O at 0.59 Å beneath it as cut"]}, "method": {"name": "r²SCAN on a slab", "program": "dft"}, "notes": ["The cut isn't flat, but goes round some atoms.", "The cut breaks 9.5 La–O (2.33 to 2.64 Å) and 7.1 Hf–O (2.09 Å) bonds per nm², for the two new faces together.", "The slab's two sides differ, so its energy and stress are their means, and any pair of numbers is in the order of the terminations.", "The slab is bare and stoichiometric. A learned potential (PET-OMat) chose its cut.", "The values leave out spin–orbit coupling.", "The remaining notes are on the crystal's structure and ground state.", "The gap in r²SCAN is typically 20 to 30% too narrow, by our tests."], "caution": "Some of these results are doubtful; see the notes after them.", "structure": {"origin_choice": 2, "cell": {"a": 10.773}, "sites": [["La", "16c", 0, 0, 0], ["Hf", "16d", 0.5, 0.5, 0.5], ["O", "8a", 0.125, 0.125, 0.125], ["O", "48f", 0.42, 0.125, 0.125]], "relaxed_in": "r²SCAN", "starting_structure": "a calculated one from the Materials Project", "slab": {"atoms": 176, "thickness_A": 19.8, "surface_cell": {"a": 7.62, "b": 17.03, "gamma": 77.1}}}, "values": {"mean_surface_energy_J_per_m2": null, "ionisation_energy_eV": null, "electron_affinity_eV": null}, "ground_state": {"method": "r²SCAN", "program": "dft", "energy_above_hull_meV_per_atom": 0, "magnetic_order": "none"}, "notes_on_the_results": {"notes": ["As cut, the slab has an electric field inside, from a polar cut or from charge that passes between its sides, and it wasn't relaxed. Another termination of this face needn't have one. Such a field tilts a slab's levels, and makes its energy depend on its thickness. So its figures are unreliable, and none is given as a value.", "The remaining notes are on the crystal's structure and ground state.", "Learned potentials relaxed some other structures of this formula and put them higher, and DFT didn't calculate them, so one may still be lower."], "on_the_method": {"known_error": "None applies, since it gives no value."}}, "run_times": {"this_property": ["The learned potential PET-OMat, first guess at the structure, which DFT may not use (22 atoms): 12 s on 4 vCPUs (Intel Xeon).", "The learned potential PET-OMat, screening and relaxations of candidate slabs, 6 runs: from 70 s (at most 128 atoms, 1 face) to 8.8 min (at most 200 atoms, 1 face) on 16 vCPUs, summing to 27 min.", "r²SCAN single point, 19 runs: from 14 s (22 atoms, 66 k-points) to 18 min (176 atoms, 24 k-points, cell with vacuum) on 16 vCPUs, summing to 65 min.", "r²SCAN single point, 4 runs (22 atoms): from 12 s (40 k-points) to 42 s (90 k-points) on 4 vCPUs (AMD EPYC), summing to 85 s.", "r²SCAN single point, 4 runs (176 atoms, cell with vacuum): from 12 min to 15 min (both of those: 30 k-points) on 32 vCPUs, summing to 53 min.", "r²SCAN relaxation in a fixed cell, 2 runs (6 k-points, cell with vacuum): 64 s (66 atoms, 6 steps) and 1.9 min (110 atoms, 7 steps) on 16 vCPUs (AMD EPYC).", "r²SCAN single point with band energies (110 atoms, 6 k-points, bands at 14 k-points, cell with vacuum): 3.2 min on 16 vCPUs (AMD EPYC).", "r²SCAN single point with band energies, 2 runs (22 atoms, bands at 1 k-point): 8 s (3×3×3 k-mesh) and 9 s (16 k-points) on 4 vCPUs (AMD EPYC).", "HSE06 single point with band energies (22 atoms, 16 k-points, bands at 1 k-point): 19 s on 16 vCPUs (Intel Xeon).", "HSE06 single point (66 atoms, 4 k-points, cell with vacuum): 2.4 h on 16 vCPUs (AMD EPYC).", "Together these used 94 vCPU-hours.", "These runs were for 8 cuts of its faces together."]}}